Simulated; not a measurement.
{"property": "capture of carriers at a defect's level", "host": "wurtzite GaN", "formula": "GaN", "space_group": "P6_3mc", "defect": "B on a site of Ga next to Be on a site of Ga", "symbol": "B_Ga–Be_Ga", "level": "(0/-1)", "series": ["Capture at the levels of B_Ga–Be_Ga in wurtzite GaN", "Capture at the (0/-1) level of B_Ga in wurtzite GaN, alone and with a neighbouring defect", "Capture at the (0/-1) level of Be_Ga in wurtzite GaN, alone and with a neighbouring defect"], "method": "Every value is calculated by DFT, and not measured, in our plane-wave PAW DFT code. Each is under its method's name: the screened hybrid HSE06; DD-r²SCAN, which is r²SCAN with a share of 1/ε∞ = 0.184 of unscreened exact exchange; the middle-range hybrid HISS; or plain r²SCAN, whose gap is too narrow. The cell has 156 sites, on r²SCAN's lattice, with one mean-value k-point and smooth cutoffs centred on 480 eV (HSE06 and HISS) and 510 eV (DD-r²SCAN and r²SCAN). Each charge's start came from a search of many sites, shapes and spins in r²SCAN and HSE06, on an earlier build. HSE06 relaxed those starts. To find two states that a downhill path joins, one charge's structure is then given the other charge and relaxed. Each method relaxed both states at those spins, and followed each along the line through the minima, with closed shells kept unpolarised. Lower electronic states were searched for at both minima's structures, and not at the other points. The points take a looser SCF tolerance than the default, which moved a test's energy by under 0.2 meV. Where the carrier leaves its orbital on the defect, the difference of the two curves is extended as a straight line. Levels have Kumagai and Oba's correction (Phys. Rev. B 89, 195205), and count from that method's own band edges. The ions beyond the cell are added, as a second vibration that a point charge displaces, to the relaxation energies, Huang–Rhys factors, light, barriers and cross-sections. Cross-sections follow Alkauskas, Yan and Van de Walle (Phys. Rev. B 90, 075202), on each method's anharmonic curves. All take HSE06's electron–phonon coupling with the bands within 26 meV of the edge, uncorrected for the cell's charge, and a point charge's Sommerfeld factor at HSE06's harmonic mean mass. That analysis is by our own code. There is no spin–orbit coupling, dispersion term, vibrational entropy or narrowing of the gap by vibrations.", "lab_check": {"result": "This kind missed most of the marks that were set before it was compared with measurements. Only its levels passed. The figures are HSE06's, mostly for Si, Ge and GaN, and no gate oxide or silicon nitride was checked.", "levels": "Passed in HSE06 and DD-r²SCAN, and missed in the other two. 55 of 57 were found, and missed by 0.13 eV on average (10% of the gap), and by up to 0.67. DD-r²SCAN's missed by 0.13, HISS's by 0.18 and r²SCAN's by 0.28. Differences within a host missed by 0.14 eV, which is 90% of their mean size, though those over 0.2 eV had the right sign in 93% of pairs. The only three in oxides (Ga₂O₃ and ZnO) were all about 0.4 eV too shallow (34 to 71% of their depth). HSE06's gaps of GaN and AlN are 8% too narrow, and the other hybrids' 5 to 16% too wide. Oxides' gaps may be further off.", "relaxation_energies": "Missed. 20 were too large by 0.17 eV on average (53% of the measured mean), as an offset and not a factor, and the other hybrids' were larger still. In GaN about 0.07 eV of that comes from how the measured ones are defined. Changes within a host were good to 28%, and those over 0.1 eV had the right sign in 96% of pairs. Ten phonon energies were 37% too low, largely as they leave out the ions beyond the cell.", "light": "Missed. All 16 energies were too low, by 0.45 eV on average (17%; DD-r²SCAN's missed by 12% and HISS's by 11%) and by up to 1.3 in ZnO, though changes over 0.2 eV within a host all had the right sign. Ten widths in GaN were within 11% on average, but their order was unreliable.", "cross_sections": "Missed badly. 30 of 44 got a value. The 16 that release under three times their relaxation energy were off by a median factor of 10, and by up to 10⁵. The other 14 were off by a median factor of about 6,000, and by up to 10¹⁰ or more, nearly all too low, as were all 7 at attractive centres.", "barriers": "Missed. The cross-sections' own had a value for only 11, which missed by 0.02 eV on average, or as much as their size. Of the 16 classical barriers on the curves, 8 were under 0.1 eV, and the rest were 0.12 to 2.3 eV. So a high barrier or a small cross-section here doesn't show that the real capture is slow."}, "known_error": "A random sample, of 69 levels of 25 defects, was repeated in HSE06 in a cell about twice as large, at one k-point. In gaps over 2 eV the levels moved by 0.3% of the gap on average, the relaxation energies by 1.5% of their mean and the barriers by 5% of theirs. In narrower gaps those were 1.3%, 7% and 27%, the last mostly in a few cases. Cross-sections typically moved under twofold, but at worst by over 10⁵ (in Ge). By the later, fuller set of those repeats, about one in nine distances between the minima, and one in seven Huang–Rhys factors, moved by 10% or more. Searching 26 crossings in all coordinates changed their barriers by about 20% of their mean, and lowered 5 by over 0.1 eV. In a small cell, VASP's HSE06 repeated 172 sums of the two relaxation energies to 0.3% of their mean in the wider gaps, and to 0.5% in the narrower. In one more it ended in another electronic state, and was 55% higher. A barrier that rests on an extended curve is rough. Searching 61 defects again, with three times the random moves, found a lower state at 7 of their 183 stable charges (4%).", "definitions": "Q is the mass-weighted distance along the straight line from the higher charge's minimum (x = 0) to the lower's (x = 1). A charge's relaxation energy is its energy at the other's structure above its own minimum. Its phonon energy is from the cell's curvature along Q about that minimum, and its Huang–Rhys factor counts the phonons in its relaxation. A barrier on the curves is the least classical energy at which the two states meet, with the carrier at its band's edge. Tunnelling or a crossing off the line can make a real activation energy far lower, and a repulsive centre's field adds to it. Marcus's is (released − λ)²/4λ, for the mean relaxation energy λ, where the two are within twofold. A capture is inverted if it releases more than the final charge's relaxation energy. Light's energies are vertical ones, between the level and that band's edge. They're given where they lie in the gap and both charges keep the carrier on the defect, and don't show that it glows. A width is at half height, for a Gaussian. It takes one vibration along the line for all those in the cell, and so is narrower than they would give wherever soft and stiff ones both take part. A cross-section is for direct capture by many phonons alone, into one final structure, and is the coefficient over √(3kT/m), with the density-of-states mass. It leaves out capture through excited or hydrogen-like states, other vibrations, Auger capture and light, so a real one can be far larger. The carrier is taken to be in its band, though many oxides trap holes by themselves. A host's atom between the sites, with an empty site beside it, has sometimes just swung aside by about 1 Å, with its bonds whole. A small v is a vacancy.", "notes_with_values_in_HSE06_unless_they_name_another_method": ["Some of these results are doubtful; see the notes after them."], "band_gap_eV": {"HSE06": 3.21, "DD-r²SCAN": 3.69, "HISS": 4.06, "r²SCAN": 2.36}, "level_above_valence_band_eV": {"HSE06": 0.95, "DD-r²SCAN": 1.26, "HISS": 1.44, "r²SCAN": 0.41}, "distance_between_the_minima_u½Å": {"HSE06": 2.7, "DD-r²SCAN": 2.67, "HISS": 2.68, "r²SCAN": 2.57}, "longest_move_of_an_atom_Å": {"HSE06": 0.47, "DD-r²SCAN": 0.47, "HISS": 0.46, "r²SCAN": 0.46}, "part_of_each_relaxation_energy_from_ions_beyond_the_cell_eV": 0.14, "states": [{"charge": 0, "net_spin_μB": 1, "structure_in_HSE06": "One Be lies 0.48 Å from a 4-fold site of Ga, with 3 N at 1.69 to 1.71 Å. One B lies on a 4-fold site of Ga, with 4 N at 1.60 to 1.66 Å. Those two atoms are 3.66 Å apart.", "relaxation_is_a_rough_one_from_an_extended_curve_in": "HSE06, DD-r²SCAN, HISS and r²SCAN", "relaxation_energy_eV": {"HSE06": 1.23, "DD-r²SCAN": 1.23, "HISS": 1.48, "r²SCAN": 0.81}, "phonon_energy_meV": {"HSE06": 40, "DD-r²SCAN": 41, "HISS": 42, "r²SCAN": 38}, "Huang_Rhys_factor": {"HSE06": 29.0, "DD-r²SCAN": 28.0, "HISS": 33.0, "r²SCAN": 19.0}}, {"charge": -1, "net_spin_μB": 0, "structure_in_HSE06": "One Be lies on a 4-fold site of Ga, with 4 N at 1.76 to 2.00 Å. One B lies on a 4-fold site of Ga, with 4 N at 1.62 to 1.72 Å. Those two atoms are 3.10 Å apart.", "relaxation_energy_eV": {"HSE06": 1.03, "DD-r²SCAN": 1.04, "HISS": 1.07, "r²SCAN": 0.95}, "phonon_energy_meV": {"HSE06": 40, "DD-r²SCAN": 39, "HISS": 38, "r²SCAN": 41}, "Huang_Rhys_factor": {"HSE06": 24.0, "DD-r²SCAN": 24.0, "HISS": 26.0, "r²SCAN": 21.0}}], "electron_capture": {"reaction": "B_Ga–Be_Ga(0) + e⁻ → B_Ga–Be_Ga(-1)", "centre": "neutral", "energy_released_eV": {"HSE06": 2.27, "DD-r²SCAN": 2.43, "HISS": 2.62, "r²SCAN": 1.95}, "barrier_on_the_curves_eV": {"HSE06": 0.81, "DD-r²SCAN": 1.06, "HISS": 1.27, "r²SCAN": 0.51}, "Marcus's_barrier_eV": {"HSE06": 0.29, "DD-r²SCAN": 0.37, "HISS": 0.35, "r²SCAN": 0.33}, "emitted_light_eV": {"HSE06": 1.24, "DD-r²SCAN": 1.4, "HISS": 1.55, "r²SCAN": 1.0}, "its_width_at_0_K_eV": {"HSE06": 0.43, "DD-r²SCAN": 0.44, "HISS": 0.45, "r²SCAN": 0.42}, "doubts_on_the_cross_section": "The coupling along the line is very weak, as it is where symmetry forbids it, so other vibrations, or a band just past the edge, may carry the capture.", "direct_multiphonon_cross_section_at_300_K_cm²": {"HSE06": 8.7e-24, "DD-r²SCAN": "under 1e-24", "HISS": "under 1e-24", "r²SCAN": 4e-22}, "in_HSE06": {"coupling_eV_per_u½Å": 0.0025, "coupling_taken_at": "B_Ga–Be_Ga(0)", "Sommerfeld_factor_at_300_K": 1.0, "coefficient_at_300_K_cm³_per_s": 2.3e-16, "cross_section_cm²": {"150 K": 2.5e-24, "450 K": 4.1e-23}, "its_activation_energy_near_300_K_eV": 0.08}}, "hole_capture": {"reaction": "B_Ga–Be_Ga(-1) + h⁺ → B_Ga–Be_Ga(0)", "centre": "attractive", "energy_released_eV": {"HSE06": 0.95, "DD-r²SCAN": 1.26, "HISS": 1.44, "r²SCAN": 0.41}, "barrier_rests_on_an_extended_curve_in": "HSE06, DD-r²SCAN, HISS and r²SCAN", "barrier_on_the_curves_eV": {"HSE06": 0.02, "DD-r²SCAN": 0.0, "HISS": 0.0, "r²SCAN": 0.07}, "Marcus's_barrier_eV": {"HSE06": 0.01, "DD-r²SCAN": 0.0, "HISS": 0.01, "r²SCAN": 0.06}, "absorbed_light_that_frees_the_carrier_eV": {"HSE06": 1.97, "DD-r²SCAN": 2.3, "HISS": 2.51, "r²SCAN": 1.37}, "doubts_on_the_cross_section": "An attractive centre often captures much faster through its hydrogen-like states.", "direct_multiphonon_cross_section_at_300_K_cm²": {"HSE06": 5.5e-15, "DD-r²SCAN": 1.2e-14, "HISS": 9.5e-15, "r²SCAN": 1.2e-15}, "its_range_among_the_hybrids_in_decades": 0.3, "in_HSE06": {"coupling_eV_per_u½Å": 0.0072, "coupling_taken_at": "B_Ga–Be_Ga(0)", "Sommerfeld_factor_at_300_K": 12.0, "coefficient_at_300_K_cm³_per_s": 5.6e-08, "cross_section_cm²": {"150 K": 1.1e-14, "450 K": 3.6e-15}, "its_activation_energy_near_300_K_eV": -0.03}}, "agreement_between_methods": {"the_level_lies": {"in the gap's lower half": "HSE06, DD-r²SCAN, HISS and r²SCAN"}, "the_lower_barrier_on_the_curves_is": {"the hole's": "HSE06, DD-r²SCAN, HISS and r²SCAN"}, "the_electron's_capture_is": {"inverted": "HSE06, DD-r²SCAN, HISS and r²SCAN"}, "the_hole's_capture_is": {"not inverted": "HSE06, HISS and r²SCAN", "inverted": "DD-r²SCAN"}, "range_of_λ_among_the_hybrids_as_percent_of_its_mean": 12}, "atoms_in_HSE06": {"orbital_that_takes_the_carrier": "By Löwdin's projections at x = 0.5 and one k-point, which can make like atoms differ, it has 62% on N1 (mostly p) and 7% on N4 (mostly p), and 4% on the half of the atoms that is furthest from the defect.", "bonds_and_near_distances_that_change_most_Å_from_0_to_-1": ["N1–Be1 2.830 → 2.002", "N7–Be1 1.708 → 1.836", "N6–Be1 1.706 → 1.832", "N5–Be1 1.694 → 1.756", "N4–B1 1.664 → 1.717", "Ga1–N1 2.007 → 1.966"], "columns": "atom | place at x = 0, in Å from the defect's middle | move to x = 1, in Å | moments at x = 0 and 1, in μB | Bader charges likewise", "nearest_atoms": ["Be1 | 0.82 -0.48 -1.56 | -0.07 0.04 0.47 | 0.01 0.00 | 1.72 1.72", "B1 | -0.82 0.48 1.56 | 0.08 -0.05 -0.09 | 0.02 0.00 | 2.19 2.16", "N1 | 0.53 -0.31 1.25 | 0.03 -0.02 -0.35 | 0.71 0.00 | -1.38 -1.91", "N2 | -2.13 -0.33 0.97 | 0.00 -0.01 -0.02 | 0.00 0.00 | -1.79 -1.78", "N3 | -0.79 2.01 0.97 | 0.01 0.00 -0.02 | 0.00 0.00 | -1.78 -1.77", "N4 | -0.80 0.46 3.23 | 0.03 -0.02 -0.04 | 0.08 0.00 | -1.74 -1.75", "N5 | -0.64 0.36 -1.74 | -0.03 0.02 0.01 | 0.01 0.00 | -1.85 -1.81", "N6 | 2.29 0.38 -1.72 | -0.01 0.01 0.05 | 0.01 0.00 | -1.86 -1.80", "N7 | 0.82 -2.18 -1.72 | -0.01 0.00 0.05 | 0.01 0.00 | -1.86 -1.80", "Ga1 | 2.36 0.49 1.52 | -0.07 -0.04 -0.06 | 0.02 0.00 | 1.69 1.67"]}, "curves_in_HSE06": {"columns": "x | Q in u½Å | the cell's energy in eV above its own minimum, of B_Ga–Be_Ga(0) | of B_Ga–Be_Ga(-1). Brackets mark a point that the curve leaves out, as one charge's electrons are changing their state there or before it, and a dash one that wasn't obtained.", "points": ["-1.36 | -3.68 | 2.587 | 4.849", "-0.99 | -2.68 | 1.393 | 3.445", "-0.65 | -1.75 | 0.600 | 2.358", "-0.33 | -0.88 | 0.152 | 1.530", "0.00 | 0.00 | 0.000 | 0.884", "0.25 | 0.67 | 0.083 | 0.516", "0.50 | 1.35 | 0.313 | 0.246", "0.75 | 2.02 | (0.613) | 0.069", "1.00 | 2.70 | (0.772) | 0.000", "1.37 | 3.69 | (1.037) | 0.273", "1.52 | 4.09 | – | 0.660", "1.68 | 4.53 | – | 1.493", "1.82 | 4.89 | – | 2.707"]}, "repeats": {"HSE06_in_72_sites_at_one_k_point": {"note": "A relaxation energy is a rough one, from an extended curve.", "level_above_valence_band_eV": 0.98, "distance_u½Å": 2.54, "relaxation_energies_eV": [1.17, 1.0], "barriers_eV": {"electron": 0.79, "hole": 0.01}}, "HSE06_in_312_sites_at_one_k_point": {"note": "A relaxation energy is a rough one, from an extended curve.", "level_above_valence_band_eV": 0.93, "distance_u½Å": 2.77, "relaxation_energies_eV": [1.17, 1.04], "barriers_eV": {"electron": 0.84, "hole": 0.02}, "cross_sections_at_300_K_cm²": {"electron": 4.5e-24, "hole": 3.2e-13}}}, "host_crystal": {"primitive_cell_Å": ["3.1839 0.0000 0.0000", "-1.5920 2.7574 0.0000", "0.0000 0.0000 5.1846"], "supercell_matrix": [[3, -1, 1], [-2, -3, 2], [1, -2, -2]], "nearest_image_Å": 12.6, "means_over_directions_in_r²SCAN": {"optical_permittivity": 5.43, "static_permittivity": 9.95, "mean_longitudinal_optical_phonon_meV": 91}, "masses_of_one_band_and_valley_in_HSE06": {"electron": {"density_of_states": 0.2, "harmonic_mean": 0.2}, "hole": {"density_of_states": 1.4, "harmonic_mean": 0.51}}}, "notes_on_the_results": {"notes_with_values_in_HSE06_unless_they_name_another_method": ["In the search for starts this pair at -1 lay above its separated parts at every Fermi level, so there it isn't bound, and would last only while they can't move.", "In HSE06 the curves leave out one or more points at or between the minima, from where the energy or slope breaks from their trend, so barriers beyond that are less sure."]}, "run_times": ["HSE06 relaxation and search for lower electronic states in our DFT code, 3 runs (156 atoms): 19 to 27 s each on one H100.", "HSE06 in our DFT code: both charges' relaxations, the points of both curves, and the searches for lower electronic states, 3 runs (72 to 312 atoms): 95 to 504 s each on one H100.", "HSE06 relaxation of the perfect supercell, and band edges in the primitive cell, in our DFT code, 2 runs (156 to 312 atoms): 19 to 22 s each on one H200.", "HSE06 electron–phonon couplings with the band edges in our DFT code, 2 runs (156 to 312 atoms): 81 to 377 s each on one H100.", "DD-r²SCAN in our DFT code: both charges' relaxations, the points of both curves, and the searches for lower electronic states (156 atoms): 206 s on one H100.", "DD-r²SCAN relaxation of the perfect supercell, and band edges in the primitive cell, in our DFT code (156 atoms): 17 s on one H200.", "HISS in our DFT code: both charges' relaxations, the points of both curves, and the searches for lower electronic states (156 atoms): 227 s on one H100.", "HISS relaxation of the perfect supercell, and band edges in the primitive cell, in our DFT code (156 atoms): 28 s on one H200.", "r²SCAN in our DFT code: both charges' relaxations, the points of both curves, and the searches for lower electronic states (156 atoms): 889 s on 32 vCPUs (AMD EPYC 9755).", "r²SCAN relaxation of the perfect supercell, and band edges in the primitive cell, in our DFT code (156 atoms): 12 s on one H200.", "HSE06 relaxation of the perfect supercell, and band edges in the primitive cell, in our DFT code (72 atoms): 15 s on one H100."]}